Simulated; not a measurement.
{"material": "Hf0.75Zr0.25O2 with Ge on 3.12% of the cation sites, stress-free", "series": ["Fluorite oxides with 1 Ge on cation sites, in a cell of 32 formula units, stress-free: the host changes", "Hf0.75Zr0.25O2 with 1 X on cation sites, in a cell of 32 formula units, stress-free: the element X changes", "Hf0.75Zr0.25O2 with n Ge on cation sites, in a cell of 32 formula units, stress-free: the number n changes"], "method": "Plane-wave PAW DFT in our DFT code, with static nuclei, in a neutral periodic cell of 32 formula units, Hf23Zr8GeO64. Structures were searched with the learned potential PET-MAD, which also proposed the steps, and relaxed on r²SCAN+rVV10's forces at the k-point (¼, ¼, ¼). Values in r²SCAN, PBEsol and LDA are each relaxed again in that functional, on its own lattice, and HSE06's are single points on the r²SCAN+rVV10 structures. Energies, gaps and charges are taken on four k-points that include Γ, after a search for lower electronic states, which also tries spin in the main method, and in the others if the gap is narrow. A gap is between the last filled and the first empty level there, a defect's included. The smooth cutoff is centred at 570 eV, or 510 eV in HSE06. The cell's edges are free and its angles held. The polar phase's long axis is a, its polar and spacer layers alternate along b, and its polar axis is c. Space groups are those of the pure oxides. The starting state was tested for a plateau by relaxing its atoms further, towards 0.001 eV/Å, and then its cell if they moved, and any fall of over 0.5 meV per formula unit was kept. The reversed states and any minimum on a route weren't tested so. The cations are in one fixed quasi-random arrangement. Coordinations are Hoppe's effective ones, with their weighted bond lengths. The dopants' and vacancies' sites aren't searched again in the reversed state, so it can differ in energy. Uniform reversal is a climbing elastic band on which the rows of anions along c are held in step, as is the ions' net shift along a and b. The atoms are otherwise free. A barrier is its top over the starting state. That top wasn't tested for a second unstable direction, so a lower way may lie beside it. The polarisation is half the charge that a reversal moves along c, by Berry phases. Those phases, and the images' and the reversed state's energies, are at (¼, ¼, ¼). The steepest slope is the field along c at which the band's own path would run downhill throughout. Nothing is relaxed in a field, so it only estimates the intrinsic coercive field. Real films switch by nuclei and moving walls, at lower fields. The free path holds no atoms, and its barrier depends on the cell's size. It was searched with PET-MAD, on which its way between the saddles rests. The other methods have only the saddle that is highest in the main one.", "known_errors": ["The checks against measurements give mean differences, for r²SCAN+rVV10 unless another method is named. Our marks were set beforehand. A value's is in brackets, and changes between compositions or stresses have to be within 50% of their size, with 80% going the right way.", "The polarisation by the tetragonal route, against spontaneous ones inferred from Y-doped HfO2 films: 12% off on 3 values (mark 20%). This met our marks.", "That polarisation, against √3 times the remanent one of (111) HfO2 films with Ce, Y or Zr: 2.1 times as large on 5 values (mark 20%); the changes are 46% off; 2 of 2 go the right way. This missed our marks. A remanent value counts only the part of a film that is polar and switches.", "The steepest slope of a uniform reversal's energy against its polarisation, on the route where it's least, against the coercive fields along c of (111) HfO2 films with Ce, Y or Zr: 7.7 times as large on 5 values (mark 50%). This missed our marks. Films switch by nuclei and moving walls.", "Barriers have no measured values. Other dopants weren't checked, nor the effects of vacancies or strain.", "VASP's r²SCAN+rVV10 differs by 4% on 22 barriers (of 74 meV per formula unit on average).", "In undoped crystals, on 24 barriers (of 106 meV per formula unit on average), the differences from the RPA are 5% for r²SCAN+rVV10, 7% for r²SCAN, 5% for PBEsol, 9% for LDA and 12% for HSE06.", "The free path is searched twice, the second time harder, and the lower sound one is kept. ", "Our DFT code warns that the Berry phases' mesh is coarse, but 2×2×4 k-points changed 15 polarisations by 0.3% at most.", "Another quasi-random arrangement of the dopants changed 48 uniform barriers by 11% on average, and 37 meV per formula unit at most."], "starting_state": {"r²SCAN+rVV10": {"a_b_c_A": [5.252, 5.019, 5.048], "volume_per_cation_site_A3": 33.27, "by_element": {"Ge": {"coordination": 5.7, "bond_A": 1.932, "bader_charge_e": 2.51}, "Hf": {"coordination": 6.7, "bond_A": 2.127, "bader_charge_e": 2.73}, "Zr": {"coordination": 6.7, "bond_A": 2.143, "bader_charge_e": 2.69}, "O": {"coordination": 3.3, "bond_A": 2.122, "bader_charge_e": -1.36}}, "mean_anion_shifts_from_fluorite_A": {"tetragonal_along_a": 0.367, "polar_along_c": 0.266, "antipolar_along_c": 0.279}}, "gap_eV": {"r²SCAN+rVV10": 4.47, "HSE06": 5.62}}, "uniform_reversal": {"by the tetragonal structure": {"motion": "The threefold oxygens go back through their fluorite sites, and the same layers end polar.", "barrier_meV_per_formula_unit": {"r²SCAN+rVV10": 44.6, "r²SCAN": 42.8, "PBEsol": 44.3, "LDA": 44.2, "HSE06": 40.1}, "polarisation_uC_per_cm2": {"r²SCAN+rVV10": 49.5, "r²SCAN": 47.4, "PBEsol": 50.4, "LDA": 53.1}, "steepest_slope_as_a_field_there_and_back_MV_per_cm": {"r²SCAN+rVV10": [13.2, 12.5], "r²SCAN": [12.3, 11.6], "PBEsol": [12.9, 12.2], "LDA": [13.6, 13.2]}, "reversed_state's_energy_meV_per_formula_unit": {"r²SCAN+rVV10": -1.3, "r²SCAN": -1.3, "PBEsol": -1.2, "LDA": -1.1}, "r²SCAN+rVV10": {"tetragonal_minimum": "yes", "anions'_mean_travel_against_the_cations_A": 0.531, "effective_charge_of_an_anion_over_that_travel_e": -1.94, "images": {"charge_switched_uC_per_cm2": [0.0, 6.4, 12.7, 19.8, 27.5, 37.1, 49.8, 62.2, 71.0, 79.2, 86.4, 92.8, 99.1], "energy_meV_per_formula_unit": [0.0, 7.7, 39.0, 44.6, 39.5, 33.5, 38.9, 42.6, 36.6, 22.3, 6.1, -1.3], "largest_force_left_eV_per_A": 0.04}}, "top": {"r²SCAN+rVV10": {"a_b_c_A": [5.221, 5.054, 5.058], "volume_per_cation_site_A3": 33.37, "by_element": {"Ge": {"coordination": 4.0, "bond_A": 1.803, "bader_charge_e": 2.49}, "Hf": {"coordination": 6.3, "bond_A": 2.119, "bader_charge_e": 2.74}, "Zr": {"coordination": 6.4, "bond_A": 2.136, "bader_charge_e": 2.7}, "O": {"coordination": 3.1, "bond_A": 2.106, "bader_charge_e": -1.36}}, "mean_anion_shifts_from_fluorite_A": {"tetragonal_along_a": 0.314, "polar_along_c": 0.111, "antipolar_along_c": 0.084}}, "gap_eV": {"r²SCAN+rVV10": 4.84, "HSE06": 6.01}}}, "with the layers changing roles": {"motion": "The spacer layers turn polar as the polar ones turn into spacers. Halfway is the Pbcn structure, or the tetragonal one where the antipolar shift vanishes.", "barrier_meV_per_formula_unit": {"r²SCAN+rVV10": 71.3, "r²SCAN": 46.3, "PBEsol": 71.9, "LDA": 114.1, "HSE06": 34.2}, "HSE06_along_the_band": {"about": "The r²SCAN+rVV10 top is image 8, where the start is 0. HSE06 was run on each inner image whose r²SCAN+rVV10 energy over the start is positive and exceeds 80% of HSE06's at that top, and its highest counts as its top. Its own path wasn't relaxed.", "energy_by_image_meV_per_formula_unit": {"2": 24.1, "3": 33.3, "4": 28.4, "5": 8.8, "6": -4.4, "7": 9.8, "8": 29.8, "9": 34.2, "10": 24.2}}, "another_way": "In r²SCAN+rVV10 this band keeps an antipolar shift halfway, as the Pbcn structure does. A second band to the same state, begun by the tetragonal structure, has a barrier of 53.7 meV per formula unit. So this route's other values aren't for the lowest way to that state.", "polarisation_uC_per_cm2": {"r²SCAN+rVV10": 49.7, "r²SCAN": 47.6, "PBEsol": 50.6, "LDA": 53.3}, "steepest_slope_as_a_field_there_and_back_MV_per_cm": {"r²SCAN+rVV10": [14.0, 14.2], "r²SCAN": [12.3, 11.3], "PBEsol": [13.9, 14.1], "LDA": [19.0, 19.1]}, "reversed_state's_energy_meV_per_formula_unit": {"r²SCAN+rVV10": -1.4, "r²SCAN": -1.2, "PBEsol": -1.1, "LDA": -1.2}, "antipolar_shift_near_halfway_A": {"r²SCAN+rVV10": 0.38, "r²SCAN": 0.39, "PBEsol": 0.39, "LDA": 0.37}, "r²SCAN+rVV10": {"anions'_mean_travel_against_the_cations_A": 0.532, "effective_charge_of_an_anion_over_that_travel_e": -1.94, "images": {"charge_switched_uC_per_cm2": [0.0, 10.1, 20.6, 29.8, 36.8, 44.7, 49.6, 54.3, 62.2, 69.2, 78.6, 89.3, 99.4], "energy_meV_per_formula_unit": [0.0, 14.0, 43.9, 64.8, 70.3, 63.7, 58.6, 64.3, 71.4, 65.7, 43.8, 12.9, -1.4], "largest_force_left_eV_per_A": 0.04}}, "top": {"r²SCAN+rVV10": {"a_b_c_A": [5.517, 4.988, 5.12], "volume_per_cation_site_A3": 35.23, "by_element": {"Ge": {"coordination": 5.8, "bond_A": 1.92, "bader_charge_e": 2.55}, "Hf": {"coordination": 5.8, "bond_A": 2.082, "bader_charge_e": 2.74}, "Zr": {"coordination": 5.8, "bond_A": 2.1, "bader_charge_e": 2.7}, "O": {"coordination": 2.9, "bond_A": 2.079, "bader_charge_e": -1.36}}, "mean_anion_shifts_from_fluorite_A": {"tetragonal_along_a": 0.489, "polar_along_c": -0.076, "antipolar_along_c": 0.315}}, "gap_eV": {"r²SCAN+rVV10": 4.82, "HSE06": 5.97}}}, "across the cation planes": {"motion": "The threefold oxygens go on through a plane of cations, by the Pbcm structure. That moves charge the opposite way to the other two routes.", "barrier_meV_per_formula_unit": {"r²SCAN+rVV10": 158.8, "r²SCAN": 174.5, "PBEsol": 160.6, "LDA": 154.6, "HSE06": 194.1}, "polarisation_uC_per_cm2": {"r²SCAN+rVV10": 72.0, "r²SCAN": 73.4, "PBEsol": 71.3, "LDA": 70.7}, "steepest_slope_as_a_field_there_and_back_MV_per_cm": {"r²SCAN+rVV10": [16.0, 16.4], "r²SCAN": [17.2, 17.5], "PBEsol": [16.0, 16.3], "LDA": [16.1, 16.4]}, "reversed_state's_energy_meV_per_formula_unit": {"r²SCAN+rVV10": -0.4, "r²SCAN": -0.5, "PBEsol": -0.3, "LDA": -0.3}, "r²SCAN+rVV10": {"anions'_mean_travel_against_the_cations_A": 0.731, "effective_charge_of_an_anion_over_that_travel_e": -2.05, "images": {"charge_switched_uC_per_cm2": [0.0, 8.0, 19.0, 33.4, 51.7, 72.1, 92.5, 111.1, 125.7, 136.3, 144.0], "energy_meV_per_formula_unit": [0.0, 9.7, 43.6, 86.6, 135.5, 158.8, 135.2, 84.9, 40.4, 8.2, -0.4], "largest_force_left_eV_per_A": 0.03}}, "top": {"r²SCAN+rVV10": {"a_b_c_A": [5.256, 4.972, 4.946], "volume_per_cation_site_A3": 32.31, "by_element": {"Ge": {"coordination": 5.7, "bond_A": 1.947, "bader_charge_e": 2.48}, "Hf": {"coordination": 6.2, "bond_A": 2.113, "bader_charge_e": 2.72}, "Zr": {"coordination": 6.2, "bond_A": 2.128, "bader_charge_e": 2.68}, "O": {"coordination": 3.0, "bond_A": 2.096, "bader_charge_e": -1.35}}, "mean_anion_shifts_from_fluorite_A": {"tetragonal_along_a": 0.367, "polar_along_c": 0.619, "antipolar_along_c": 0.619}}, "gap_eV": {"r²SCAN+rVV10": 4.22, "HSE06": 5.3}}}}, "easiest_uniform_route": {"r²SCAN+rVV10": "by the tetragonal structure", "r²SCAN": "by the tetragonal structure", "PBEsol": "by the tetragonal structure", "LDA": "by the tetragonal structure", "HSE06": "with the layers changing roles", "note": "r²SCAN+rVV10 counts the second band with the layers changing roles. The other methods have only the first bands."}, "lowest_free_path_found": {"search": "PET-MAD relaxed 14 paths, towards 3 reversed states. The one that was kept, by its r²SCAN+rVV10 top, began as the route by the tetragonal structure, taken as a moving front. It has 3 high summits in PET-MAD, of which r²SCAN+rVV10 refined 1. No path began from the second, lower band with the layers changing roles, which might have led to a lower one.", "barrier_meV_per_formula_unit": {"r²SCAN+rVV10": 40.0, "r²SCAN": 38.9, "PBEsol": 39.7, "LDA": 38.1, "HSE06": 35.8}, "r²SCAN+rVV10": {"barrier_eV_per_cell": 1.28, "barrier_over_the_lowest_uniform_one": 0.9, "rows_of_oxygen_at_the_top": {"under a fifth of the way": 0, "on their way": 8, "over four fifths of the way": 0}}, "top": {"r²SCAN+rVV10": {"a_b_c_A": [5.217, 5.052, 5.063], "volume_per_cation_site_A3": 33.36, "by_element": {"Ge": {"coordination": 4.0, "bond_A": 1.792, "bader_charge_e": 2.5}, "Hf": {"coordination": 6.3, "bond_A": 2.12, "bader_charge_e": 2.74}, "Zr": {"coordination": 6.5, "bond_A": 2.141, "bader_charge_e": 2.7}, "O": {"coordination": 3.1, "bond_A": 2.107, "bader_charge_e": -1.36}}, "mean_anion_shifts_from_fluorite_A": {"tetragonal_along_a": 0.311, "polar_along_c": 0.108, "antipolar_along_c": 0.085}}, "gap_eV": {"r²SCAN+rVV10": 4.86, "HSE06": 6.04}}}, "changes": {"from": "Hf0.75Zr0.25O2, stress-free", "the barrier to uniform reversal by the tetragonal structure, in meV per formula unit": {"r²SCAN+rVV10": -28.8, "r²SCAN": -29.7, "PBEsol": -24.8, "LDA": -23.1, "HSE06": -29.6, "methods_agree_on_the_sign": "yes"}, "the barrier to uniform reversal with the layers changing roles, in meV per formula unit": {"r²SCAN+rVV10": -23.3, "r²SCAN": -20.6, "PBEsol": -21.1, "LDA": -24.8, "methods_agree_on_the_sign": "yes"}, "the barrier to uniform reversal across the cation planes, in meV per formula unit": {"r²SCAN+rVV10": 1.0, "r²SCAN": 2.9, "PBEsol": -0.7, "LDA": -2.5, "HSE06": 3.4, "methods_agree_on_the_sign": "no"}, "the barrier on the lowest free path found, in meV per formula unit": {"methods_agree_on_the_sign": "yes", "note": "The two paths lead to different reversed states, by different routes, which the methods can rank differently."}, "the polarisation that reverses by the tetragonal structure, in μC/cm²": {"r²SCAN+rVV10": -4.3, "r²SCAN": -4.7, "PBEsol": -4.0, "LDA": -3.6, "methods_agree_on_the_sign": "yes"}, "the polarisation that reverses across the cation planes, in μC/cm²": {"r²SCAN+rVV10": 4.2, "r²SCAN": 4.5, "PBEsol": 4.0, "LDA": 3.6, "methods_agree_on_the_sign": "yes"}}, "r²SCAN+rVV10_structure_at_the_top_by_the_tetragonal_structure": {"cell_A": [[10.442, 0.0, 0.0], [0.0, 10.108, 0.0], [0.0, 0.0, 10.117]], "fractional_positions": {"Ge": "0.0029 0.9990 0.0169", "Hf": "0.0059 0.0030 0.5093; 0.9913 0.2457 0.7659; 0.0050 0.5041 0.5101; 0.9937 0.7500 0.2591; 0.2405 0.9977 0.7617; 0.2598 0.2454 0.0138; 0.2535 0.2470 0.5132; 0.2364 0.4983 0.7602; 0.2541 0.7474 0.5092; 0.5058 0.0037 0.0074; 0.4951 0.2503 0.2613; 0.4912 0.2518 0.7554; 0.5071 0.5036 0.0070; 0.5070 0.5052 0.5092; 0.4929 0.7459 0.2600; 0.4920 0.7454 0.7557; 0.7389 0.0001 0.2591; 0.7401 0.0090 0.7568; 0.7500 0.2507 0.0052; 0.7615 0.2461 0.5055; 0.7474 0.5072 0.7593; 0.7520 0.7530 0.0133; 0.7611 0.7482 0.5123", "Zr": "0.9966 0.2429 0.2560; 0.0019 0.5004 0.0138; 0.9994 0.7536 0.7692; 0.2479 0.0049 0.2613; 0.2440 0.5039 0.2621; 0.2597 0.7427 0.0082; 0.5046 0.0040 0.5107; 0.7454 0.5013 0.2592", "O": "0.1547 0.1468 0.1521; 0.1042 0.1347 0.3962; 0.1457 0.1394 0.6512; 0.0868 0.1042 0.9015; 0.0908 0.3933 0.1560; 0.1616 0.3895 0.4077; 0.0843 0.3907 0.6551; 0.1537 0.3626 0.8942; 0.1454 0.6424 0.1433; 0.1024 0.6342 0.3901; 0.1473 0.6364 0.6407; 0.1027 0.6151 0.8872; 0.0822 0.9020 0.1428; 0.1578 0.8849 0.3978; 0.0893 0.8913 0.6504; 0.1623 0.8585 0.8841; 0.4020 0.1179 0.1404; 0.3536 0.1215 0.3906; 0.3939 0.1179 0.6404; 0.3448 0.1095 0.8936; 0.3411 0.3639 0.1547; 0.4103 0.3656 0.4047; 0.3371 0.3624 0.6555; 0.4102 0.3580 0.9072; 0.3981 0.6162 0.1389; 0.3542 0.6213 0.3885; 0.3947 0.6168 0.6364; 0.3537 0.6090 0.8876; 0.3370 0.8624 0.1528; 0.4089 0.8660 0.4007; 0.3396 0.8637 0.6511; 0.4145 0.8589 0.9041; 0.6505 0.1307 0.1344; 0.6044 0.1320 0.3847; 0.6444 0.1393 0.6343; 0.5946 0.1388 0.8868; 0.5916 0.3849 0.1504; 0.6600 0.3866 0.4041; 0.5866 0.3958 0.6578; 0.6594 0.3963 0.9042; 0.6462 0.6312 0.1374; 0.6044 0.6341 0.3881; 0.6471 0.6374 0.6388; 0.6017 0.6407 0.8898; 0.5871 0.8860 0.1533; 0.6617 0.8886 0.4082; 0.5874 0.8923 0.6591; 0.6665 0.8997 0.9100; 0.9045 0.1061 0.1181; 0.8552 0.1182 0.3751; 0.8961 0.1196 0.6287; 0.8394 0.1403 0.8683; 0.8416 0.3545 0.1551; 0.9120 0.3619 0.4045; 0.8367 0.3618 0.6550; 0.9037 0.3743 0.9007; 0.8961 0.6152 0.1387; 0.8545 0.6187 0.3871; 0.8984 0.6194 0.6384; 0.8513 0.6348 0.8850; 0.8327 0.8508 0.1700; 0.9125 0.8605 0.4110; 0.8391 0.8626 0.6637; 0.9166 0.8803 0.9210"}}, "run_times": ["tighter r²SCAN+rVV10 relaxations of the phases in our DFT code, 5 runs (96 atoms): 57 to 101 s each on 8 vCPUs (AMD EPYC 9755, Intel Xeon 6975P-C).", "one route's r²SCAN+rVV10 relaxations and elastic bands in our DFT code, with starts and steps from PET-MAD, 4 runs (96 atoms): 667 to 1,124 s each on 8 vCPUs (AMD EPYC 9755).", "a search for paths with PET-MAD, and its r²SCAN+rVV10 saddles in our DFT code, 2 runs (96 atoms): 1,069 to 1,289 s each on 16 vCPUs (AMD EPYC 9755, Intel Xeon 6975P-C).", "r²SCAN+rVV10 single points in our DFT code, with a search for lower electronic states and Bader charges (96 atoms): 2,398 s on 8 vCPUs (AMD EPYC 9755).", "the phases, bands and saddle relaxed again in r²SCAN, in our DFT code, with steps from PET-MAD (96 atoms): 1,922 s on 8 vCPUs (AMD EPYC 9755).", "tighter r²SCAN relaxations of the phases in our DFT code (96 atoms): 348 s on 8 vCPUs (AMD EPYC 9755).", "r²SCAN single points in our DFT code, with a search for lower electronic states (96 atoms): 1,063 s on 8 vCPUs (AMD EPYC 9755).", "the phases, bands and saddle relaxed again in PBEsol, in our DFT code, with steps from PET-MAD (96 atoms): 1,132 s on 8 vCPUs (AMD EPYC 9755).", "tighter PBEsol relaxations of the phases in our DFT code (96 atoms): 320 s on 8 vCPUs (AMD EPYC 9755).", "PBEsol single points in our DFT code, with a search for lower electronic states (96 atoms): 268 s on 8 vCPUs (AMD EPYC 9755).", "the phases, bands and saddle relaxed again in LDA, in our DFT code, with steps from PET-MAD (96 atoms): 1,796 s on 8 vCPUs (AMD EPYC 9755).", "tighter LDA relaxations of the phases in our DFT code (96 atoms): 254 s on 8 vCPUs (AMD EPYC 9755).", "LDA single points in our DFT code, with a search for lower electronic states (96 atoms): 186 s on 8 vCPUs (AMD EPYC 9755).", "HSE06 single points in our DFT code, with a search for lower electronic states, 2 runs (96 atoms): 79 to 94 s each on one H100.", "r²SCAN+rVV10 single points in our DFT code, with a search for lower electronic states and Berry phases (96 atoms): 3,043 s on 8 vCPUs (AMD EPYC 9755).", "r²SCAN single points in our DFT code, with a search for lower electronic states and Berry phases (96 atoms): 2,473 s on 8 vCPUs (AMD EPYC 9755).", "PBEsol single points in our DFT code, with a search for lower electronic states and Berry phases (96 atoms): 628 s on 8 vCPUs (AMD EPYC 9755).", "LDA single points in our DFT code, with a search for lower electronic states and Berry phases (96 atoms): 814 s on 8 vCPUs (AMD EPYC 9755).", "r²SCAN+rVV10 single points in our DFT code, with a search for lower electronic states (96 atoms): 210 s on 8 vCPUs (AMD EPYC 9755)."]}